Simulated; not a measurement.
{"formula": "Ba2CuSi2O7", "space_group": "P-42_1m", "property": "magnetic ordering temperature, exchange couplings and magnons", "method": {"name": "r²SCAN fit to collinear orders' energies, with a classical Monte Carlo", "program": "The DFT code and UppASD 6.0.2", "known_error": "On insulators in our tests, it came within a quarter of the measured ordering temperature for 8 of 17, and was mostly too high."}, "notes": ["The couplings are from the energies of collinear orders, with the relaxed crystal held. 13 runs were made, in cells of up to 48 atoms. The k-meshes have 12 to 27 points.", "The Curie–Weiss temperature is much rougher than an ordering temperature, and can have the wrong sign where couplings compete.", "With the same couplings, quantum spins S would have mean-field and Curie–Weiss temperatures (S + 1)/S times as large as these classical ones.", "The remaining notes are on the crystal's structure and ground state.", "r²SCAN can choose the wrong magnetic order, or give one to a crystal that really has none."], "caution": "Some of these results are doubtful; see the notes after them.", "structure": {"cell": {"a": 8.33, "c": 5.282}, "sites": [["Ba", "4e", 0.1671, 0.6671, 0.4916], ["Cu", "2a", 0, 0, 0], ["Si", "4e", 0.3658, 0.8658, 0.0235], ["O", "2c", 0, 0.5, 0.8718], ["O", "4e", 0.3662, 0.8662, 0.7202], ["O", "8f", 0.0789, 0.1974, 0.8459]], "relaxed_in": "r²SCAN", "starting_structure": "a measured one from the Crystallography Open Database"}, "values": {"neel_temperature_K": null}, "ground_state": {"method": "r²SCAN", "program": "dft", "energy_above_hull_meV_per_atom": 25, "magnetic_order": "antiferromagnetic"}, "notes_on_the_results": {"notes": ["This fit gave KCuF₃ five times its measured temperature, so with spins on Cu none of the figures below is given as a value.", "They are fitted to E = −Σ J e·e over pairs of unit vectors, so a positive J favours parallel spins. There are 4 couplings, out to 8.3 Å, which take in those of longer bonds. Of the couplings, 2 are too small to tell from none, and taken as none. The fit misses the energies by 0.05 meV per spin, where those energies span 6.0 meV per spin. The spins are Cu 1.0 μB, by the orders' net moments.", "The chief couplings in meV, each with the first atom's number of such neighbours and how their spins lie: Cu–Cu −1.45 (4 at 5.89 Å, opposed), −0.01 (8 at 7.91 Å, opposed).", "All of one atom's couplings add up to: Cu +5.92 meV. In such a sum each counts as positive where it favours this order. In the model, parallel spins lie 5.9 meV per spin above this order, with the structure held.", "In the model this order is stable against every small turn, so no spiral, canting or other order lies lower.", "In a classical Monte Carlo (UppASD) it orders at 13 K, against 23 K in mean field. The Curie–Weiss temperature is −23 K.", "Magnons, by UppASD's linear spin-wave theory without anisotropy: their band is 12 meV wide, and long waves travel at 7.5 km/s in the fastest direction and 1.3 in the slowest.", "The remaining notes are on the crystal's structure and ground state.", "Without a U, the gap in r²SCAN of a compound with moments on an open d shell can be several times too narrow."]}, "run_times": {"this_property": ["r²SCAN single point, 3 runs (spin-polarised): from 31 s (24 atoms, 24 k-points) to 98 s (48 atoms, 12 k-points) on 4 vCPUs (AMD EPYC), summing to 2.7 min.", "r²SCAN single point, 10 runs (48 atoms, spin-polarised): from 46 s (3×3×3 k-mesh) to 2.5 min (16 k-points) on 16 vCPUs, summing to 11 min.", "UppASD, classical Heisenberg Monte Carlo temperature scan with the model's ground state and spin waves (2 spins and 12 couplings per cell, supercells of some thousands of spins): 23 s on 16 vCPUs (AMD EPYC).", "Together these used 3.2 vCPU-hours."]}}